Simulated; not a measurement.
{"formula": "SnV4Se8", "space_group": "F-43m", "property": "Bader charges", "method": {"name": "r²SCAN, with Bader's analysis of the density", "program": "our DFT code", "known_error": "In our tests on over 100 crystals, our DFT code's and VASP's mean charges of an element differed by 0.01 e in the median, and by about 0.3 e at most, in perchlorates, where our DFT code's match a calculation with all the electrons."}, "notes": ["A Bader charge is not an oxidation state: in a salt it's usually smaller, and in an alloy it also counts how the atoms share the space.", "Our own script averages the atoms' charges, and gives any maximum of the density on a bond between two like atoms of a non-metal or metalloid to those atoms.", "Electrons between the atoms, as in an electride, count as an atom's unless the density has a maximum there.", "The values leave out spin–orbit coupling.", "The remaining notes are on the crystal's structure and ground state.", "Without a U, r²SCAN can turn an insulating sulfide or selenide with moments into a metal, as r²SCAN did GaV₄S₈ in our tests, though most such metals had no gap in HSE06 either.", "r²SCAN can give a metal moments that are too large, or that the real one lacks, and can choose the wrong order."], "caution": "The crystal's structure or ground state is in some doubt; see the notes after the results.", "structure": {"cell": {"a": 10.546}, "sites": [["Sn", "4a", 0, 0, 0], ["V", "16e", 0.3913, 0.3913, 0.3913], ["Se", "16e", 0.141, 0.141, 0.141], ["Se", "16e", 0.6248, 0.6248, 0.6248]], "relaxed_in": "r²SCAN", "starting_structure": "a calculated one, made by putting other elements into a structure from the Materials Project or the Crystallography Open Database and relaxing it with the learned potential PET-OMat"}, "values": {"mean_charges_e": {"Sn": 1.2, "V": 1.36, "Se": -0.83}, "mean_basin_volumes_Å3": {"Sn": 22.2, "V": 10.7, "Se": 28.5}}, "ground_state": {"method": "r²SCAN", "program": "our DFT code", "energy_above_hull_meV_per_atom": 12, "magnetic_order": "ferromagnetic"}, "notes_on_the_results": {"notes": ["The remaining notes are on the crystal's structure and ground state.", "Spin–orbit coupling takes the ground state's density of states at the Fermi level from 1.13 to 0.81 per eV per atom. So large a change may come from a sharp peak, and is then unreliable."]}, "run_times": {"this_property": ["Our DFT code, r²SCAN single point with Bader charges (13 atoms, 7×7×7 k-mesh, spin-polarised): 74 s on 4 vCPUs (AMD EPYC)."]}}